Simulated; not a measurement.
{"subject": "A step of wet etching: the Ge–H bond of Ge(GeH₃)₃–H, attacked in water by NH₂O⁻, with 3 further water molecules", "context": "The cluster is a free molecule that stands for one site of germanium, with no lattice to hold it. The etchant is met in alkalis with hydroxylamine. Clusters and etchants are crossed systematically, so this needn't be a workable etch, and one step's rate isn't a film's etch rate.", "cluster_smiles": "[GeH3][Ge:1]([GeH3])([GeH3])[H:2]", "etchant_smiles": "[O-:3]N", "numbered_atoms": "1 is the centre, 2 leaves it, and 3 or an atom like it attacks. Protons on N, O, S and halogens are free to move, so the names are of the starting forms.", "total_charge": -1, "method": {"search": "A learned potential (OrbMol-v2), with a correction for the solvent that we fitted to DFT, searched at random for the complexes, intermediates and saddles, with protons passing directly or by way of the other molecules. It kept only paths on which the named etchant breaks the named bond, though a water may bind the centre too, and which leave the cluster's other bonds whole. So an attack by another of the molecules, on another bond or on a capping group may be faster. Most of that search ran on a quicker network that we taught to copy the potential, which then refined the lowest. All structures are closed shells, so no path by way of radicals, or of the solid's own electrons and holes, was searched.", "structures_and_vibrations": "B3LYP-D4 in PySCF, in a C-PCM continuum of water with SMD's radii (but at least 2 Å for metals), then converged the lowest candidates, followed each saddle downhill to both its ends by relaxations in short steps, and gave the vibrations, by differences of its forces. Its basis is def2-SVP on H to F, and def2-TZVP on heavier atoms without the main groups' f functions, with diffuse functions on N, chalcogens and halogens. Every structure, vibration and energy here is from DFT or beyond. ", "energies": "Final energies are single points by PySCF, in the def2-TZVPD basis with density fitting, in SMD's continuum of water at 25 °C, with SMD18's radii for Br and I and at least 2 Å for each metal. Elements past Kr have def2's scalar-relativistic core potentials, and there is no other relativity, no spin–orbit coupling and no counterpoise correction. The second continuum is C-PCM, with 1.2 times the van der Waals radii (1.32 Å for H, and at least 2.4 Å for metals) and no surface tensions. The values in a vacuum are on the same structures. There most ions with two or more negative charges don't bind their last electrons, which only the basis holds in. CCSD(T) is a composite estimate of its basis limit in a vacuum, with ωB97M-V's solvation energy added: Hartree–Fock in quadruple zeta, MP2's correlation extrapolated from triple and quadruple zeta (both by PySCF), and Psi4's DLPNO-CCSD(T) less its local MP2 in triple zeta, with its normal cut-offs, but for a tight one on pairs and looser ones on triples. The bases are jun-cc-pV(n+d)Z for H, B to F and Al to Cl, cc-pwCVnZ for the d block, and aug-cc-pwCVnZ less its highest diffuse shell for the heavier p block, with core potentials from Cu on. The d block's outer cores and the heavier p block's d shells are correlated, and other cores are frozen. On 14 small reactions of ours, the local approximation was 0.014 eV (0.6% of their mean size) from canonical CCSD(T) on average, and at most 0.04 eV (3%), and bound every complex a little too weakly.", "charges_and_bond_orders": "Charges, Wiberg's bond orders (both in intrinsic atomic orbitals) and frontier levels are ωB97M-V's in SMD. Atoms are numbered by their lines in that point's own structure, and angles are in degrees.", "free_energies": "A free energy adds to each method's energy the zero-point and thermal terms of a rigid rotor and harmonic oscillator, with Grimme's free-rotor entropy for soft modes, at 1 mol/L. Each state is the lowest arrangement that was found for it, with no symmetry number or entropy of conformers, so values are for one bond. Changes of conformer and of hydrogen bonds, the moves of protons away from an intermediate's centre or within the reactants' and products' complexes, and a metal's uptake of water are all taken to be fast.", "barriers_and_rates": "The barrier is the largest rise in free energy along the path, from the separate reactants, their complex, or any intermediate that is reached before that rise's top. B3LYP-D4, with estimated thermal terms, judges which minima off the path are so reached. But where such a minimum seemed deep enough to raise the barrier, and its way in lay within about 30 kJ/mol of that top, ωB97M-V at 25 °C settles it for all methods. Every method's barrier is along the path that is lowest by ωB97M-V, which needn't be its own lowest. Rates are Eyring's, with no tunnelling or recrossing. The continuum is that of pure water at 25 °C at every temperature, which is a rough stand-in for a hot or concentrated bath, and its own entropy is counted in the energy. Bringing molecules together costs a gas's entropy here, so a barrier from the separate reactants probably grows too fast with temperature, by roughly 15 kJ/mol in 100 K, and these rates give no reliable activation energy."}, "known_errors": "These calculations missed their check against measurements, in every method. On 31 measured rates of molecules in water, ωB97M-V's barriers are 13 kJ/mol (17%) off on average, which is over a hundredfold in rate. It orders 49 of 53 clearly different pairs of molecules' rates rightly, but its differences are about as far off as the measured ones are large. Against 19 etch rates of Si, Ge and their compounds, each taken as one site's barrier, it's 27 kJ/mol (30%) off, and orders only 16 of 21 clear pairs rightly, so it doesn't predict selectivities. Its 22 activation energies are 30 kJ/mol (51%) too low on average. No molecule tested an oxidation, fluoride's attack on Si, or any bond of Si or Ge but Si–O, and nothing tested HfO₂, ZrO₂, a low-k film or any III–V compound but AlN. For bonds of Ge, ωB97M-V rightly makes SiGe slower than Si in TMAH, but with a barrier 40 kJ/mol (46%) too high. That of Ge in H₂O₂ is 57 (83%) too high, which wrongly makes it slower than Si there, though it really etches far faster. In our own tests, three new searches in place of the one, with an earlier and less thorough way of following them up, moved 102 barriers by 4 kJ/mol (6%) on average, 13 of them by over 10, and by at most 26. Converging and vibrating the structures again in a triple-zeta basis on every atom moved 21 smaller cases' barriers by 1.2 kJ/mol (1.4%) on average, and by at most 4. The forces leave out the grid's response. Adding it, on a finer grid, moved 34 structures' free energies by 0.3 kJ/mol on average (0.4% of a typical barrier), and by at most 3.", "separate_reactants": {"about": "The zero of every level is the cluster alone at 1 mol/L, and the etchant together with its waters at 1 mol/L, each in the continuum. The etchant's waters are arranged as in a further search, for forms with fewer hydrogen bonds, whose softer vibrations lower the free energy. ", "cluster": {"centre": "Ge2", "centre's_charge": 0.02, "centre's_neighbours": [{"atoms": "Ge2–H8", "group": "H, which leaves", "length_ang": 1.548, "bond_order": 0.96, "charge": -0.07}, {"atoms": "Ge2–Ge1", "group": "GeH₃", "length_ang": 2.437, "bond_order": 0.99, "charge": 0.28, "angle_from_the_leaving_atom": 109}, {"atoms": "Ge2–Ge3", "group": "GeH₃", "length_ang": 2.438, "bond_order": 0.99, "charge": 0.28, "angle_from_the_leaving_atom": 109}, {"atoms": "Ge2–Ge4", "group": "GeH₃", "length_ang": 2.438, "bond_order": 0.99, "charge": 0.28, "angle_from_the_leaving_atom": 109}], "highest_filled_eV": -9.278, "lowest_empty_eV": 1.232}, "etchant_with_its_waters": {"molecules": "H₂NO⁻ + 3 H₂O", "highest_filled_eV": -8.154, "imaginary_modes_counted_as_real_per_cm": ["20i"]}}, "mechanism": "direct: no adduct of the new group was found to lie on the path", "lowest_path_found": [{"point": "the reactants' complex", "molecules": "Ge₄H₁₀ + H₂NO⁻ + 3 H₂O", "free_energy_at_25_C_kJ_per_mol": {"ωB97M-V": 31.6, "PBE0-D3(BJ)": 31.2, "r²SCAN-D4": 30.9, "LC-ωPBE-D3(BJ)": 32.5, "ωB97M-V in C-PCM": 47.6}, "energy_without_thermal_terms_by_ωB97M-V_kJ_per_mol": -34.7, "centre": "Ge2", "centre's_charge": 0.02, "centre's_neighbours": [{"atoms": "Ge2–H5", "group": "H, which leaves", "length_ang": 1.552, "bond_order": 0.96, "charge": -0.07}, {"atoms": "Ge2–Ge1", "group": "GeH₃", "length_ang": 2.439, "bond_order": 0.99, "charge": 0.28, "angle_from_the_leaving_atom": 107}, {"atoms": "Ge2–Ge3", "group": "GeH₃", "length_ang": 2.439, "bond_order": 0.99, "charge": 0.28, "angle_from_the_leaving_atom": 106}, {"atoms": "Ge2–Ge4", "group": "GeH₃", "length_ang": 2.44, "bond_order": 0.99, "charge": 0.28, "angle_from_the_leaving_atom": 107}]}, {"point": "saddle 1", "what": "Between the two ends of its descents, Ge2–O6 forms, Ge2–H5 breaks and H23 moves from O8 to H5.", "unstable_mode_per_cm": "711i", "that_mode_mostly_changes": ["O8–H23", "H5–H23"], "free_energy_at_25_C_kJ_per_mol": {"ωB97M-V": 130.9, "PBE0-D3(BJ)": 127.8, "r²SCAN-D4": 118.3, "LC-ωPBE-D3(BJ)": 134.6, "ωB97M-V in C-PCM": 134.5}, "energy_without_thermal_terms_by_ωB97M-V_kJ_per_mol": 81.2, "centre": "Ge2", "centre's_charge": 0.37, "centre's_neighbours": [{"atoms": "Ge2–H5", "group": "H₂, which leaves", "length_ang": 2.2, "bond_order": 0.16, "charge": -0.28}, {"atoms": "Ge2–Ge1", "group": "GeH₃", "length_ang": 2.438, "bond_order": 0.96, "charge": 0.28, "angle_from_the_leaving_atom": 78}, {"atoms": "Ge2–Ge3", "group": "GeH₃", "length_ang": 2.441, "bond_order": 0.96, "charge": 0.26, "angle_from_the_leaving_atom": 81}, {"atoms": "Ge2–Ge4", "group": "GeH₃", "length_ang": 2.44, "bond_order": 0.96, "charge": 0.27, "angle_from_the_leaving_atom": 82}, {"atoms": "Ge2–O6", "group": "O(N)", "length_ang": 1.935, "bond_order": 0.55, "charge": -0.61, "hydrogen_bonds_accepted": 1, "angle_from_the_leaving_atom": 178}], "other_changing_bonds": [{"atoms": "H5–H23", "length_ang": 0.95, "bond_order": 0.56}, {"atoms": "O8–H23", "length_ang": 1.337, "bond_order": 0.33}]}, {"point": "the products' complex", "molecules": "Ge₄H₁₂NO₂⁻ + H₂ + 2 H₂O", "free_energy_at_25_C_kJ_per_mol": {"ωB97M-V": 42.0, "PBE0-D3(BJ)": 55.1, "r²SCAN-D4": 40.2, "LC-ωPBE-D3(BJ)": 54.3, "ωB97M-V in C-PCM": 41.7}, "energy_without_thermal_terms_by_ωB97M-V_kJ_per_mol": -5.5, "centre": "Ge2", "centre's_charge": 0.48, "centre's_neighbours": [{"atoms": "Ge2–H5", "group": "H₂, which leaves", "length_ang": 4.162, "bond_order": 0, "charge": 0.01}, {"atoms": "Ge2–Ge1", "group": "GeH₃", "length_ang": 2.449, "bond_order": 0.94, "charge": 0.23}, {"atoms": "Ge2–Ge3", "group": "GeH₃", "length_ang": 2.446, "bond_order": 0.94, "charge": 0.23}, {"atoms": "Ge2–Ge4", "group": "GeH₃", "length_ang": 2.445, "bond_order": 0.95, "charge": 0.24}, {"atoms": "Ge2–O6", "group": "O(N)", "length_ang": 2.127, "bond_order": 0.37, "charge": -0.65, "hydrogen_bonds_accepted": 1}, {"atoms": "Ge2–O10", "group": "OH", "length_ang": 2.019, "bond_order": 0.47, "charge": -0.99, "hydrogen_bonds_accepted": 0}]}], "barrier": {"at_25_C_kJ_per_mol": {"ωB97M-V": 130.9, "PBE0-D3(BJ)": 127.8, "r²SCAN-D4": 118.3, "LC-ωPBE-D3(BJ)": 134.6, "ωB97M-V in C-PCM": 134.5}, "range_over_the_methods_kJ_per_mol": 16.3, "that_range_as_percent_of_ωB97M-V's_barrier": 12, "by_ωB97M-V_it_runs": "from the separate reactants to saddle 1", "its_parts_by_ωB97M-V_kJ_per_mol": {"energy_in_a_vacuum": 41.6, "the_continuum": 39.6, "zero_point_energy": -5.6, "thermal_enthalpy": 1.5, "minus_T_times_entropy": 53.9}, "the_same_rise_by_the_structures'_B3LYP-D4_kJ_per_mol": 132.4}, "rates": [{"celsius": 25, "barrier_by_ωB97M-V_kJ_per_mol": 130.9, "log10_of_the_rate_per_second_with_1_mol_per_L_of_etchant": {"ωB97M-V": -10.1, "PBE0-D3(BJ)": -9.6, "r²SCAN-D4": -7.9, "LC-ωPBE-D3(BJ)": -10.8, "ωB97M-V in C-PCM": -10.8}, "log10_of_the_dilute_rate_constant_from_the_separate_reactants_by_ωB97M-V_L_per_mol_s": -10.1}, {"celsius": 80, "barrier_by_ωB97M-V_kJ_per_mol": 140.8, "log10_of_the_rate_per_second_with_1_mol_per_L_of_etchant": {"ωB97M-V": -8.0, "PBE0-D3(BJ)": -7.5, "r²SCAN-D4": -6.1, "LC-ωPBE-D3(BJ)": -8.5, "ωB97M-V in C-PCM": -8.5}}], "another_path": {"mechanism": "associative: the centre takes a new group, and the bond breaks afterwards", "points": ["the reactants' complex", {"point": "saddle 2", "what": "Between the two ends of its descents, Ge2–O6 forms and H27 moves from O6 to O10.", "unstable_mode_per_cm": "30i", "that_mode_mostly_changes": ["Ge2–O6"], "free_energy_at_25_C_kJ_per_mol": {"ωB97M-V": 78.2, "PBE0-D3(BJ)": 79.5, "r²SCAN-D4": 77.6, "LC-ωPBE-D3(BJ)": 88.2, "ωB97M-V in C-PCM": 79.6}, "energy_without_thermal_terms_by_ωB97M-V_kJ_per_mol": 14.9, "centre": "Ge2", "centre's_charge": 0.18, "centre's_neighbours": [{"atoms": "Ge2–H5", "group": "H, which leaves", "length_ang": 1.55, "bond_order": 0.93, "charge": -0.09}, {"atoms": "Ge2–Ge1", "group": "GeH₃", "length_ang": 2.54, "bond_order": 0.84, "charge": 0.1, "angle_from_the_leaving_atom": 97}, {"atoms": "Ge2–Ge3", "group": "GeH₃", "length_ang": 2.442, "bond_order": 0.96, "charge": 0.26, "angle_from_the_leaving_atom": 120}, {"atoms": "Ge2–Ge4", "group": "GeH₃", "length_ang": 2.44, "bond_order": 0.97, "charge": 0.25, "angle_from_the_leaving_atom": 116}, {"atoms": "Ge2–O6", "group": "O(N)", "length_ang": 2.369, "bond_order": 0.19, "charge": -0.7, "hydrogen_bonds_accepted": 1, "angle_from_the_leaving_atom": 79}], "other_changing_bonds": [{"atoms": "O6–H27", "length_ang": 1.528, "bond_order": 0.2}, {"atoms": "O10–H27", "length_ang": 1.032, "bond_order": 0.66}]}, {"point": "intermediate 1", "what": "an adduct", "molecules": "Ge₄H₁₂NO⁻ + 3 H₂O", "free_energy_at_25_C_kJ_per_mol": {"ωB97M-V": 78.1, "PBE0-D3(BJ)": 79.0, "r²SCAN-D4": 77.0, "LC-ωPBE-D3(BJ)": 88.9, "ωB97M-V in C-PCM": 78.3}, "energy_without_thermal_terms_by_ωB97M-V_kJ_per_mol": 13.7, "centre": "Ge2", "centre's_charge": 0.21, "centre's_neighbours": [{"atoms": "Ge2–H5", "group": "H, which leaves", "length_ang": 1.552, "bond_order": 0.93, "charge": -0.09}, {"atoms": "Ge2–Ge1", "group": "GeH₃", "length_ang": 2.554, "bond_order": 0.82, "charge": 0.08, "angle_from_the_leaving_atom": 96}, {"atoms": "Ge2–Ge3", "group": "GeH₃", "length_ang": 2.443, "bond_order": 0.95, "charge": 0.25, "angle_from_the_leaving_atom": 121}, {"atoms": "Ge2–Ge4", "group": "GeH₃", "length_ang": 2.442, "bond_order": 0.97, "charge": 0.25, "angle_from_the_leaving_atom": 116}, {"atoms": "Ge2–O6", "group": "O(N)", "length_ang": 2.301, "bond_order": 0.22, "charge": -0.69, "hydrogen_bonds_accepted": 1, "angle_from_the_leaving_atom": 80}]}, {"point": "saddle 3", "what": "Between the two ends of its descents, Ge2–H5 breaks and H22 moves from O8 to H5.", "unstable_mode_per_cm": "787i", "that_mode_mostly_changes": ["O8–H22", "H5–H22"], "free_energy_at_25_C_kJ_per_mol": {"ωB97M-V": 132.2, "PBE0-D3(BJ)": 129.5, "r²SCAN-D4": 118.6, "LC-ωPBE-D3(BJ)": 137.8, "ωB97M-V in C-PCM": 130.7}, "energy_without_thermal_terms_by_ωB97M-V_kJ_per_mol": 73.2, "centre": "Ge2", "centre's_charge": 0.37, "centre's_neighbours": [{"atoms": "Ge2–H5", "group": "H₂, which leaves", "length_ang": 2.218, "bond_order": 0.16, "charge": -0.29}, {"atoms": "Ge2–Ge1", "group": "GeH₃", "length_ang": 2.443, "bond_order": 0.96, "charge": 0.27, "angle_from_the_leaving_atom": 82}, {"atoms": "Ge2–Ge3", "group": "GeH₃", "length_ang": 2.444, "bond_order": 0.96, "charge": 0.27, "angle_from_the_leaving_atom": 82}, {"atoms": "Ge2–Ge4", "group": "GeH₃", "length_ang": 2.443, "bond_order": 0.96, "charge": 0.27, "angle_from_the_leaving_atom": 80}, {"atoms": "Ge2–O6", "group": "O(N)", "length_ang": 1.928, "bond_order": 0.56, "charge": -0.66, "hydrogen_bonds_accepted": 0, "angle_from_the_leaving_atom": 177}], "other_changing_bonds": [{"atoms": "H5–H22", "length_ang": 0.96, "bond_order": 0.55}, {"atoms": "O8–H22", "length_ang": 1.325, "bond_order": 0.34}]}, "the products' complex"], "barrier_at_25_C_kJ_per_mol": {"ωB97M-V": 132.2, "PBE0-D3(BJ)": 129.5, "r²SCAN-D4": 118.6, "LC-ωPBE-D3(BJ)": 137.8, "ωB97M-V in C-PCM": 130.7}}, "net_reaction": {"about": "That bond's reaction with the neutral reagent, between separate molecules in the continuum with no explicit water, each at 1 mol/L but for water, which is pure. Against eight measured equilibria, ωB97M-V's net reactions are 28 kJ/mol (109%) too favourable for the four in which HF replaces a borate's OH, and 6 (47%) off on average for the rest.", "smiles": "NO + [GeH3][GeH]([GeH3])[GeH3] >> N[O][Ge]([GeH3])([GeH3])[GeH3] + [H][H]", "free_energy_at_25_C_kJ_per_mol": {"ωB97M-V": 13.7, "PBE0-D3(BJ)": 20.5, "r²SCAN-D4": 7.3, "LC-ωPBE-D3(BJ)": 19.5, "CCSD(T)": 15.3, "ωB97M-V in C-PCM": 12.9}, "energy_without_thermal_terms_by_ωB97M-V_kJ_per_mol": 16.4}, "other_saddles_or_held_points": {"about": "These are the structures' own B3LYP-D4 energies, with no thermal terms, above the reactants' complex. None is on the paths above.", "list": [{"between": ["the products' complex", "an intermediate with the bond broken and a new group on the centre"], "is_a_saddle": true, "energy_kJ_per_mol": 110.1, "changing_bonds_ang": ["H–H 1.03", "O–H 1.24"]}, {"between": ["the reactants' complex", "an intermediate with the bond broken and a new group on the centre"], "is_a_saddle": false, "energy_kJ_per_mol": 116.7, "changing_bonds_ang": ["Ge–H 3.50"]}]}, "starts_in_the_search": 8847, "doubts": ["Some of these results are doubtful; see the notes after them."], "series": ["Ge–H, with H or GeH₃ on the centre, in which what changes is the number of GeH₃ groups on the centre", "Ge–H, with OH or GeH₃ on the centre, in which what changes is the number of GeH₃ groups on the centre", "Ge–H, with F or GeH₃ on the centre, in which what changes is the number of GeH₃ groups on the centre", "Ge–H, with SiH₃ or GeH₃ on the centre, in which what changes is the number of GeH₃ groups on the centre", "M–H with three M′H₃ groups, in which what changes is the elements M and M′", "Ge(GeH₃)₃–H with each etchant"], "structures_ang": {"the separate cluster": ["Ge -1.952 -0.707 1.010", "Ge -0.328 0.468 -0.377", "Ge 1.312 1.591 1.034", "Ge 0.790 -1.099 -1.873", "H -2.678 0.264 1.966", "H -1.239 -1.776 1.866", "H -3.017 -1.417 0.147", "H -1.069 1.530 -1.226", "H 0.633 2.601 1.985", "H 2.067 0.556 1.895", "H 2.350 2.356 0.183", "H 1.827 -0.380 -2.762", "H 1.528 -2.177 -1.052", "H -0.224 -1.810 -2.795"], "the reactants' complex": ["Ge 2.781 -0.947 -0.037", "Ge 1.469 0.103 1.730", "Ge -0.310 -1.348 2.554", "Ge 0.643 2.288 1.021", "H 2.427 0.336 2.927", "O -0.967 -0.486 -1.090", "N -0.514 0.069 -2.325", "O -2.106 2.277 -2.542", "O -2.834 0.958 -0.082", "O -0.376 -2.981 -0.922", "H 2.303 -0.514 -1.437", "H 2.686 -2.487 0.043", "H 4.272 -0.560 0.091", "H -0.664 -0.956 4.008", "H 0.150 -2.822 2.563", "H -1.594 -1.245 1.712", "H -0.745 2.586 1.629", "H 0.525 2.371 -0.512", "H 1.607 3.403 1.485", "H 0.500 0.213 -2.244", "H -0.618 -0.652 -3.048", "H -1.461 1.502 -2.577", "H -2.560 2.098 -1.695", "H -2.436 1.426 0.666", "H -2.073 0.382 -0.471", "H -0.585 -1.977 -0.972", "H 0.480 -3.039 -0.474"], "saddle 1": ["Ge -1.868 -1.417 -1.858", "Ge -0.059 -0.719 -0.380", "Ge -0.629 0.623 1.577", "Ge 2.119 -0.255 -1.378", "H -0.576 1.157 -1.408", "O 0.419 -2.393 0.464", "N -0.720 -2.953 1.138", "O 0.387 3.226 -1.268", "O -1.331 4.317 0.420", "O 2.353 -1.793 2.259", "H -2.080 -2.947 -1.816", "H -3.194 -0.733 -1.460", "H -1.544 -1.020 -3.314", "H -2.005 1.305 1.422", "H -0.660 -0.241 2.859", "H 0.428 1.729 1.782", "H 1.975 0.019 -2.889", "H 2.750 0.991 -0.723", "H 3.091 -1.442 -1.194", "H -0.464 -2.992 2.130", "H -0.764 -3.928 0.826", "H 1.236 3.024 -0.844", "H -0.166 2.012 -1.352", "H -1.703 3.568 0.910", "H -0.654 3.897 -0.201", "H 2.004 -1.006 2.702", "H 1.655 -2.028 1.594"], "the products' complex": ["Ge -2.518 -0.463 0.896", "Ge -0.603 0.968 0.364", "Ge -0.225 1.627 -1.962", "Ge 0.913 1.741 2.119", "H 3.317 1.804 -0.756", "O 0.600 -0.733 -0.066", "N 0.892 -1.647 0.981", "O -0.386 -2.145 -2.062", "O 1.462 -3.845 -0.582", "O -1.697 2.630 0.707", "H -3.650 -0.186 -0.124", "H -3.098 -0.141 2.294", "H -2.229 -1.982 0.853", "H -1.582 1.727 -2.702", "H 0.680 0.686 -2.789", "H 0.407 3.038 -2.015", "H 0.207 1.791 3.494", "H 1.381 3.180 1.800", "H 2.183 0.875 2.285", "H 1.551 -1.190 1.620", "H 0.901 -3.528 -1.315", "H 2.748 1.319 -0.618", "H -0.126 -1.675 -2.867", "H 1.342 -3.112 0.091", "H 0.035 -1.799 1.529", "H -0.026 -1.575 -1.312", "H -2.481 2.635 0.138"], "saddle 2": ["Ge 2.393 2.818 -0.302", "Ge 0.387 1.407 0.360", "Ge -0.335 0.826 -1.899", "Ge 1.614 -0.231 1.689", "H -0.360 2.508 1.153", "O -1.588 0.259 0.984", "N -1.918 0.439 2.359", "O 0.821 -2.715 -1.071", "O -3.460 -2.405 -1.543", "O -1.589 -2.234 0.406", "H 2.058 4.028 -1.228", "H 3.507 2.052 -1.079", "H 3.148 3.462 0.901", "H -1.617 -0.027 -1.987", "H -0.570 2.111 -2.729", "H 0.795 0.041 -2.610", "H 2.557 0.463 2.701", "H 0.735 -1.230 2.473", "H 2.525 -1.059 0.749", "H -0.744 -2.391 -0.062", "H -1.108 0.130 2.914", "H 0.767 -2.139 -1.851", "H 1.547 -2.334 -0.550", "H -1.958 1.453 2.521", "H -3.259 -1.661 -2.131", "H -2.772 -2.340 -0.826", "H -1.576 -1.234 0.659"], "intermediate 1": ["Ge 2.319 2.845 -0.404", "Ge 0.188 1.501 0.015", "Ge -0.328 1.074 -2.335", "Ge 1.255 -0.239 1.356", "H -0.550 2.616 0.803", "O -1.824 0.446 0.376", "N -2.303 0.562 1.713", "O 0.566 -2.521 -1.673", "O -1.713 -3.400 2.036", "O -1.897 -2.037 -0.296", "H 2.949 3.473 0.879", "H 2.153 4.064 -1.366", "H 3.499 2.042 -1.036", "H 0.877 0.360 -2.997", "H -1.577 0.205 -2.594", "H -0.522 2.410 -3.092", "H 2.241 0.367 2.383", "H 0.286 -1.159 2.131", "H 2.105 -1.146 0.431", "H -1.068 -2.193 -0.792", "H -1.576 0.186 2.336", "H 0.641 -1.912 -2.424", "H 1.224 -2.191 -1.038", "H -2.328 1.566 1.931", "H -1.768 -2.897 1.179", "H -0.983 -2.976 2.512", "H -1.866 -1.046 -0.032"], "saddle 3": ["Ge -0.552 1.909 -0.903", "Ge 1.057 0.146 -0.380", "Ge 0.600 -1.910 0.859", "Ge 3.330 0.977 -0.053", "H 0.875 1.032 1.645", "O 1.306 -0.593 -2.144", "N 0.081 -1.178 -2.606", "O -1.135 0.952 2.729", "O -2.451 -1.316 -1.266", "O -2.971 -0.325 1.332", "H -1.867 1.847 -0.111", "H 0.119 3.269 -0.602", "H -0.891 1.880 -2.411", "H 0.727 -3.122 -0.093", "H -0.775 -1.977 1.542", "H 1.680 -2.060 1.955", "H 3.326 2.505 0.169", "H 3.979 0.318 1.183", "H 4.232 0.680 -1.275", "H 0.305 -2.150 -2.842", "H -1.529 -1.197 -1.604", "H 0.034 0.993 2.106", "H -0.931 0.479 3.550", "H -2.483 -0.927 -0.365", "H -0.131 -0.719 -3.498", "H -2.262 0.157 1.872", "H -3.674 0.329 1.210"]}, "notes_on_the_results": {"doubts": ["For saddle 2: the surface is so flat that the vibrations don't confirm it as a saddle."]}, "run_times": ["search by a learned potential (OrbMol-v2) plus a model of solvation (27 atoms): 727 s on 32 vCPUs (Intel Xeon).", "convergence of saddles, with the descents to their ends, by B3LYP-D4 in C-PCM water, in PySCF, 5 runs (27 atoms): 636 to 1,809 s each on 16 vCPUs (AMD EPYC, Intel Xeon).", "relaxation of the lowest candidates by B3LYP-D4 in C-PCM water, in PySCF, 3 runs (27 atoms): 557 to 1,764 s each on 16 vCPUs (AMD EPYC).", "vibrations by B3LYP-D4 in C-PCM water, in PySCF, 6 runs (27 atoms): 759 to 1,596 s each on 32 vCPUs (AMD EPYC, Intel Xeon).", "def2-TZVPD single points in PySCF, in four functionals in SMD water, and in ωB97M-V also in C-PCM and a vacuum, 8 runs (27 atoms): 616 to 1,324 s each on 8 vCPUs (AMD EPYC, Intel Xeon).", "search by a learned potential (OrbMol-v2) plus a model of solvation, 3 runs (13 to 17 atoms): 23 to 217 s each on 16 vCPUs (AMD EPYC, Intel Xeon).", "relaxation of the lowest candidates by B3LYP-D4 in C-PCM water, in PySCF, 2 runs (14 to 17 atoms): 34 to 256 s each on 8 vCPUs (Intel Xeon).", "vibrations by B3LYP-D4 in C-PCM water, in PySCF, 2 runs (14 to 17 atoms): 192 to 377 s each on 16 vCPUs (AMD EPYC, Intel Xeon).", "relaxation of the lowest candidates by B3LYP-D4 in C-PCM water, in PySCF, 3 runs (2 to 13 atoms): 12 to 147 s each on 4 vCPUs (AMD EPYC).", "vibrations by B3LYP-D4 in C-PCM water, in PySCF, 3 runs (2 to 13 atoms): 4 to 181 s each on 4 vCPUs (AMD EPYC).", "search by a learned potential (OrbMol-v2) plus a model of solvation, 2 runs (2 to 5 atoms): 13 to 72 s each on 4 vCPUs (AMD EPYC).", "def2-TZVPD single points in PySCF, in four functionals in SMD water, and in ωB97M-V also in C-PCM and a vacuum, 5 runs (2 to 17 atoms): 5 to 352 s each on 4 vCPUs (AMD EPYC, Intel Xeon)."]}